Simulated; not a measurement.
{"formula": "C13H11NO", "space_group": "P-1", "property": "spin–orbit splittings at the band edges", "method": {"name": "r²SCAN with spin–orbit coupling", "program": "dft", "known_error": "In our tests on 11 semiconductors with no atom heavier than tellurium, r²SCAN's split-off energies were typically 5% under the measured ones (in Carrier and Wei, arXiv:cond-mat/0403409), while its gaps are usually too narrow, and its spin splittings have had only one test against measurement (Sakano et al., arXiv:1205.3005)."}, "notes": ["The bands, and so the gap, were made self-consistent with spin–orbit coupling, with no atom moved.", "The crystal has an inversion, which with time reversal keeps every level twofold, so no band's spins are split.", "Coordinates of k are in the reciprocal axes of the conventional cell.", "The remaining notes are on the crystal's structure and ground state.", "In a crystal of molecules, the gap in r²SCAN+rVV10 was typically 35 to 45% narrower than by G₀W₀ in our tests."], "structure": {"cell": {"a": 5.334, "b": 7.477, "c": 12.247, "alpha": 72.1, "beta": 80.07, "gamma": 89.83}, "sites": [["C", "2i", 0.0257, 0.2223, 0.3883], ["C", "2i", 0.0769, 0.6814, 0.8049], ["C", "2i", 0.1354, 0.6916, 0.6882], ["C", "2i", 0.1463, 0.2441, 0.1532], ["C", "2i", 0.2085, 0.1801, 0.8145], ["C", "2i", 0.2171, 0.1833, 0.6998], ["C", "2i", 0.2472, 0.1479, 0.3461], ["C", "2i", 0.3099, 0.1586, 0.2293], ["C", "2i", 0.3736, 0.6476, 0.3562], ["C", "2i", 0.379, 0.6539, 0.2415], ["C", "2i", 0.4117, 0.2608, 0.8444], ["C", "2i", 0.4213, 0.2562, 0.9661], ["C", "2i", 0.425, 0.2702, 0.6143], ["H", "2i", 0.0218, 0.7885, 0.5202], ["H", "2i", 0.0331, 0.2707, 0.9973], ["H", "2i", 0.0453, 0.111, 0.8802], ["H", "2i", 0.0615, 0.1162, 0.678], ["H", "2i", 0.206, 0.6197, 0.8638], ["H", "2i", 0.2118, 0.578, 0.4226], ["H", "2i", 0.223, 0.5911, 0.2174], ["H", "2i", 0.308, 0.6309, 0.6581], ["H", "2i", 0.3736, 0.078, 0.4047], ["H", "2i", 0.4299, 0.2736, 0.5248], ["H", "2i", 0.4811, 0.0987, 0.1981], ["O", "2i", 0.374, 0.7409, 0.0006], ["N", "2i", 0.1902, 0.2512, 0.0354]], "relaxed_in": "r²SCAN+rVV10", "starting_structure": "a measured one from the Crystallography Open Database"}, "values": {"r²SCAN_gap_without_the_coupling_eV": 3.34, "r²SCAN_gap_with_the_coupling_eV": 3.34, "valence_top_at": "Γ", "conduction_bottom_at": "near k = (0.48, 0.35, 0.77)", "valence_spin_splitting_meV": 0, "valence_spin_splitting_coefficient_α_eV_Å": 0, "conduction_spin_splitting_meV": 0, "conduction_spin_splitting_coefficient_α_eV_Å": 0}, "ground_state": {"method": "r²SCAN+rVV10", "program": "dft", "energy_above_hull_meV_per_atom": 158, "magnetic_order": "none"}, "notes_on_the_results": {"notes": ["Without the coupling, neither edge is a threefold level that lies clear of the other bands, so no split-off energy is given.", "The remaining notes are on the crystal's structure and ground state.", "Its volume ends 8% smaller and its cell's b ends 6% shorter than in the measured structure from which it began. The calculation leaves out thermal and zero-point expansion."]}, "run_times": {"this_property": ["r²SCAN single point, 2 runs (52 atoms): 6 s (24 k-points) and 13 s (96 k-points) on 16 vCPUs (AMD EPYC).", "r²SCAN single point with band energies, 3 runs (52 atoms, 24 k-points): from 9 s (bands at 15 k-points) to 26 s (bands at 110 k-points) on 16 vCPUs, summing to 47 s.", "r²SCAN+SOC single point with band energies (52 atoms, 24 k-points, with a search for the band edges over many further k-points): 35 s on 16 vCPUs (Intel Xeon).", "Together these used 27 vCPU-minutes."]}}